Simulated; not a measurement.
{"series": "Loss of I from TaIZ4 as a radical, in the gas", "what_changes": "the ligand Z, which stays", "about": "These values are gathered from the members' own records, and the series may have further members that aren't given here. A pair of members is compared in the methods that have both. The methods disagree on it if two put it in opposite orders, each by more than any stated margin, and it's otherwise too close to tell if one is within that margin. Signs are counted likewise. A percentage is null where the mean size is within the margin. Agreement between methods doesn't show that they're right.", "quantities": [{"quantity": "the reaction's enthalpy at 298 K, in kJ/mol", "methods_and_checks": ["Single points, in Gaussian bases, on PBE0-D3(BJ) structures, with shared vibrational and spin–orbit terms. CCSD(T) is in a triple-zeta basis, with MP2's correction to quadruple zeta. A member may never have been made. The check that follows covers only the members that are marked as within it. On 30 measured transition metals' bond enthalpies (nearly all to F, Cl or methyl, and none of them to Zr or Hf), ωB97M-V is off by a mean of 18 kJ/mol (4.8%), and passes the marks that were set beforehand."], "members": [{"member": "TaF4I (Z = F)", "note": "It's within the check.", "ωB97M-V": 245.2, "PBE0-D3(BJ)": 260.5, "r²SCAN-D4": 269.3, "ωB97M(2)": 266.4, "CCSD(T)": 265.1}, {"member": "TaCl4I (Z = Cl)", "note": "It's within the check. ωB97M-V's reaction energy is 28 kJ/mol below CCSD(T)'s 241 (both electronic), so the main value is unsure.", "ωB97M-V": 179.8, "PBE0-D3(BJ)": 207.0, "r²SCAN-D4": 212.3, "ωB97M(2)": 210.4, "CCSD(T)": 207.4}, {"member": "TaI5 (Z = I)", "note": "It's within the check. ωB97M-V's reaction energy is 31 kJ/mol below CCSD(T)'s 212 (both electronic), so the main value is unsure.", "ωB97M-V": 150.9, "PBE0-D3(BJ)": 185.7, "r²SCAN-D4": 184.7, "ωB97M(2)": 187.3, "CCSD(T)": 181.5}], "agreement": {"margin": 4.0, "all methods": {"on_each_member's_sign": {"agree": 3, "disagree": 0}, "on_each_pair's_order": {"agree": 3, "disagree": 0}}, "PBE0-D3(BJ) against ωB97M-V": {"on_each_member's_sign": {"agree": 3, "disagree": 0}, "on_each_pair's_order": {"agree": 3, "disagree": 0}, "mean_difference": 25.8, "mean_absolute_difference_as_percent_of_the_mean_size": 13.4, "mean_absolute_difference_in_changes_between_members_as_percent_of_their_mean_size": 20.7}, "r²SCAN-D4 against ωB97M-V": {"on_each_member's_sign": {"agree": 3, "disagree": 0}, "on_each_pair's_order": {"agree": 3, "disagree": 0}, "mean_difference": 30.1, "mean_absolute_difference_as_percent_of_the_mean_size": 15.7, "mean_absolute_difference_in_changes_between_members_as_percent_of_their_mean_size": 10.3}, "ωB97M(2) against ωB97M-V": {"on_each_member's_sign": {"agree": 3, "disagree": 0}, "on_each_pair's_order": {"agree": 3, "disagree": 0}, "mean_difference": 29.4, "mean_absolute_difference_as_percent_of_the_mean_size": 15.3, "mean_absolute_difference_in_changes_between_members_as_percent_of_their_mean_size": 16.1}, "CCSD(T) against ωB97M-V": {"on_each_member's_sign": {"agree": 3, "disagree": 0}, "on_each_pair's_order": {"agree": 3, "disagree": 0}, "mean_difference": 26.0, "mean_absolute_difference_as_percent_of_the_mean_size": 13.6, "mean_absolute_difference_in_changes_between_members_as_percent_of_their_mean_size": 11.3}}}, {"quantity": "the length of the bond that breaks, in Å", "methods_and_checks": ["Relaxed in PBE0-D3(BJ), in the DFT code. On 33 measured gas-phase bond lengths, PBE0-D3(BJ) is off by a mean of 0.009 Å (0.5%), and passes the marks that were set beforehand."], "members": [{"member": "TaF4I (Z = F)", "PBE0-D3(BJ)": 2.63}, {"member": "TaCl4I (Z = Cl)", "PBE0-D3(BJ)": 2.639}, {"member": "TaI5 (Z = I)", "PBE0-D3(BJ)": 2.693}]}]}